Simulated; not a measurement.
{"formula": "Cs3KAu2H6", "space_group": "P-3m1", "property": "orbital make-up of the electronic states", "method": {"name": "r²SCAN+rVV10, with Löwdin's projections of the states", "program": "our DFT code", "known_error": "In our tests on 61 crystals, our DFT code and VASP agreed within 0.05 eV on a centre and 1 point on a share nine times in ten, but another choice of orbitals often changes a share by 10 to 60% of itself, and typically moves a centre by 0.1 eV, or by 0.3 for an early metal's d and 0.7 for a metal's p."}, "notes": ["Our DFT code projects the states on free atoms' orbitals, made orthogonal by Löwdin's method, and our own script averages over energy, so counts and shares are approximate.", "A shell's centre is the mean energy of the middle 80% of its filled states, over all its element's atoms, and its marks are the means around their 10% and 90% points. Its count includes its share of the bonds, so a formally empty shell has one too.", "Energies are from the valence-band top, and states are counted down to −12 eV, or −17 for Cs 5p and K 3p. A shell may have gaps between its marks, so its centre is a mean and needn't be a level. Weight in a distant band can pull a mark far out, and the centre too.", "The shares of the highest filled and the lowest empty state are means over any states that are degenerate with them. Those within 0.3 eV can differ, since a flatter band nearby can outweigh that state.", "The empty d shell of Cs isn't projected on, so the other atoms' shares take in part of that weight.", "These states are calculated without spin–orbit coupling, which would split Au 5d and Cs 5p.", "The remaining notes are on the crystal's structure and ground state.", "The gap in r²SCAN+rVV10 is typically 20 to 30% too narrow, by our tests."], "caution": "Some of these results are doubtful; see the notes after them.", "values": {"filled_shells": {"Cs 5p": {"electrons_per_atom": 6.0, "centre_eV": -8.75, "lower_mark_eV": -9.2, "upper_mark_eV": -8.3}, "K 3p": {"electrons_per_atom": 6.0, "centre_eV": -14.2, "lower_mark_eV": -14.3, "upper_mark_eV": -14.2}, "Au 5d": {"electrons_per_atom": 9.8, "centre_eV": -3.31, "lower_mark_eV": -4.8, "upper_mark_eV": -1.2}, "H 1s": {"electrons_per_atom": 1.5, "centre_eV": -2.84, "lower_mark_eV": -5.5, "upper_mark_eV": -0.3}}, "shares_within_0.3_eV_of_the_valence_band_top_percent": {"H 1s": 58, "Au 5d": 31, "the rest": 11}, "shares_within_0.3_eV_of_the_conduction_band_bottom_percent": {"H 1s": 8, "Au 5d": 2, "the rest": 91}, "shares_of_the_highest_filled_state_percent": {"H 1s": 63, "Au 5d": 29, "the rest": 8}, "shares_of_the_lowest_empty_state_percent": {"H 1s": 6, "the rest": 94}}, "structure": {"cell": {"a": 6.666, "c": 7.346}, "sites": [["Cs", "1a", 0, 0, 0], ["Cs", "2d", "1/3", "2/3", 0.2592], ["K", "1b", 0, 0, 0.5], ["Au", "2d", "1/3", "2/3", 0.7293], ["H", "6i", 0.1847, 0.8153, 0.7256]], "relaxed_in": "r²SCAN+rVV10", "starting_structure": "a calculated one from the Alexandria database"}, "ground_state": {"method": "r²SCAN+rVV10", "program": "our DFT code", "energy_above_hull_meV_per_atom": 51, "magnetic_order": "none"}, "notes_on_the_results": {"notes": ["The highest energy at which Cs 5p holds most of the states is −8.40 eV, and the next band begins 2.60 eV above that. The highest energy at which K 3p holds most of the states is −14.15 eV, and the next band begins 4.85 eV above that.", "The rest of the states lies in shells that aren't named, such as most elements' outer s, or in no orbital, as between the atoms. At the conduction-band bottom it is so large that the named shells are a poor description. Most metals' empty p shells aren't projected on, so their neighbours' counts and shares take in part of that weight."]}, "run_times": {"this_property": ["Our DFT code, r²SCAN+rVV10 single point with density of states (12 atoms, 100 k-points, 800-point k-mesh for the density of states): 21 s on 16 vCPUs (Intel Xeon)."]}}